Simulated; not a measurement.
{"formula": "VRhSn", "space_group": "F-43m", "property": "electronic permittivity and Born charges", "method": {"name": "HSE06 perturbation theory, with the ions held, on the structure from r²SCAN", "program": "dft", "known_error": "In our tests of HSE06 on 19 crystals without moments, the electronic permittivity was typically 2% from the measured one, and at worst 35% too low."}, "notes": ["The indices and the reflectance, at normal incidence, hold well below the gap and above the vibrations, and the polarisability is by Clausius and Mossotti's relation.", "The structure's stability wasn't tested in HSE06.", "The values leave out spin–orbit coupling.", "The remaining notes are on the crystal's structure and ground state.", "In an intermetallic compound, boride, carbide or silicide of a transition metal, the gap in r²SCAN can be too wide as well as too narrow."], "caution": "Some of these results are doubtful; see the notes after them.", "structure": {"cell": {"a": 6.015}, "sites": [["V", "4a", 0, 0, 0], ["Rh", "4c", 0.25, 0.25, 0.25], ["Sn", "4b", 0.5, 0.5, 0.5]], "relaxed_in": "r²SCAN", "starting_structure": "a calculated one from the Open Quantum Materials Database"}, "values": {"electronic_permittivity": 24.8, "refractive_index": 4.98, "principal_refractive_indices": [4.975, 4.975, 4.975], "birefringence": 0.0, "reflectance_below_the_gap": 0.443, "electronic_polarisability_Å3_per_formula_unit": 11.5, "electronic_permittivity_tensor": [[24.8, 0, 0], [0, 24.8, 0], [0, 0, 24.8]], "born_charges_e": [{"site": "V", "mean": 4.33}, {"site": "Rh", "mean": -6.34}, {"site": "Sn", "mean": 2.01}]}, "ground_state": {"method": "r²SCAN", "program": "dft", "energy_above_hull_meV_per_atom": 69, "magnetic_order": "none"}, "notes_on_the_results": {"notes": ["Where the gap without exact exchange is narrow or closed, as it is here, HSE06's electronic permittivity can be far off."]}, "run_times": {"this_property": ["HSE06 single point (3 atoms, 5×5×5 k-mesh): 5 s on 16 vCPUs (AMD EPYC).", "HSE06 DFPT permittivity and Born charges with their ground state (3 atoms, 5×5×5 k-mesh, 6×6×6 k-mesh for the field's response in a reduced basis, 10×10×10 k-mesh for the sum of the electric susceptibility, 3×3×3 k-mesh for the exact exchange in that response): 63 s on 16 vCPUs (Intel Xeon).", "Together these used 18 vCPU-minutes."]}}